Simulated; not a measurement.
{"formula": "BaCa3Rh", "space_group": "P6_3/mmc", "property": "magnetic moments under pressure", "method": {"name": "r²SCAN, from cells of slightly less and more volume with the shape and atoms relaxed, at 0 K", "program": "dft", "known_error": "In our tests of r²SCAN on three strongly magnetic metals, the net moment's fall with pressure was within 12% of the measured one in two of them, but three times too small in YFe₂, and in 29 crystals whose d ln m/d ln V was 1 or more, another meta-GGA found no magnetic order in half, and typically differed by a factor of two in the rest."}, "notes": ["The remaining notes are on the crystal's structure and ground state.", "r²SCAN can give a metal moments that are too large, or that the real one lacks, and can choose the wrong order."], "structure": {"cell": {"a": 8.259, "c": 6.474}, "sites": [["Ba", "2c", "1/3", "2/3", 0.25], ["Ca", "6h", 0.8416, 0.6832, 0.25], ["Rh", "2a", 0, 0, 0]], "relaxed_in": "r²SCAN", "starting_structure": "a calculated one from the Alexandria database"}, "values": {"log_moment_slope_with_log_volume": -1.06, "hydrostatic_bulk_modulus_GPa": 15.1}, "ground_state": {"method": "r²SCAN", "program": "dft", "energy_above_hull_meV_per_atom": 9, "magnetic_order": "ferromagnetic"}, "notes_on_the_results": {"notes": ["With 2% less and more volume (steps of 0.02 in ln V), and the shape and atoms relaxed, in the same magnetic order, the pressure changes by +0.31 and −0.29 GPa, which is a bulk modulus of 15.1 GPa. Each 1% of volume changes a by 0.39% and c by 0.21%.", "The integral of the spin density's size, which is 0.33 μB per atom, changes by +2.08% when squeezed and by −2.16% when stretched, so d ln m/d ln V is −1.06. The net moment changes by +0.037 and −0.040 μB per formula unit."]}, "run_times": {"this_property": ["r²SCAN relaxation in a fixed cell, 5 runs (10 atoms, 288 k-points, spin-polarised): from 22 s (1 step) to 42 s (2 steps) on 16 vCPUs (AMD EPYC), summing to 2.7 min."]}}